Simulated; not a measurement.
{"formula": "FeTeSe", "space_group": "Pmn2_1", "property": "electric field gradients and quadrupole couplings", "method": {"name": "r²SCAN", "program": "dft", "known_error": "In our tests on 74 crystals, none a known magnet or with a U, 83 quadrupole couplings lay typically 10% from the measured ones, but small ones can be far off, and in four salts with nearly degenerate d orbitals Fe's Mössbauer splittings were mostly 1.6 to 3 times too large."}, "notes": ["The gradients are for atoms at rest. Vzz is the tensor's principal value of largest size.", "Spin–orbit coupling is left out, which can move the gradients at and beside Te. In our tests it moved some heavy elements' by next to nothing, and Bi's in Bi₂Se₃ by over half.", "The gradients are those of the magnetic state, whose order, uneven filling of the orbitals or slight distortion can give a site a gradient or an asymmetry that the structure's symmetry forbids. Where it makes a site's atoms differ, the largest is given.", "The remaining notes are on the crystal's structure and ground state.", "Without a U, r²SCAN can turn an insulating sulfide or selenide with moments into a metal, as r²SCAN did GaV₄S₈ in our tests, though most such metals had no gap in HSE06 either.", "r²SCAN can give a metal moments that are too large, or that the real one lacks, and can choose the wrong order."], "caution": "Some of these results are doubtful; see the notes after them.", "structure": {"cell": {"a": 3.88, "b": 5.385, "c": 6.412}, "sites": [["Fe", "2a", 0, 0.231, 0], ["Te", "2a", 0, 0.443, 0.3723], ["Se", "2a", 0, 0.0537, 0.6267]], "relaxed_in": "r²SCAN", "starting_structure": "a calculated one from the Open Quantum Materials Database"}, "values": {"sites": {"Fe": {"Vzz_1e21_V_per_m2": 10.1, "asymmetry": 0.81, "Vzz_axis": "along a"}, "Te": {"Vzz_1e21_V_per_m2": 57.9, "asymmetry": 0.05}, "Se": {"Vzz_1e21_V_per_m2": 31.3, "asymmetry": 0.17}}}, "ground_state": {"method": "r²SCAN", "program": "dft", "energy_above_hull_meV_per_atom": 114, "magnetic_order": "antiferromagnetic"}, "notes_on_the_results": {"notes": ["By Löwdin's projections, Fe's d orbitals hold 6.56 electrons, and dxy + dx²−y² − (dxz + dyz)/2 − dz² is +0.47, with z along the axis of Vzz. These counts move charge from anions to cations, so they compare only between sites with like neighbours, and to about 0.03 electron. A positive imbalance makes Vzz more positive, but uneven p orbitals, which aren't counted, often outweigh it.", "At Te and Se, a coarser mesh of k-points may change the gradient by up to a quarter, or by 0.04 × 10²¹ V/m² where it is small.", "Where the asymmetry is near 1, Vzz's sign and axis say little."]}, "run_times": {"this_property": ["r²SCAN single point with electric field gradients, 2 runs (6 atoms, spin-polarised): 2.4 min (1,344 k-points) and 4.6 min (2,970 k-points) on 16 vCPUs.", "r²SCAN single point (6 atoms, 672 k-points, spin-polarised): 2.0 min on 16 vCPUs (Intel Xeon).", "Together these used 2.4 vCPU-hours."]}}